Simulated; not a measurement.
{"step": "HCHO* → CH2* + O*", "face": "RuAl(110)", "about": "Part of a network of reactions for the thermal atomic layer deposition of RuAl on itself. The slab was cut from the crystal at rev-vdW-DF2's lattice (a = 2.993 Å), and is 6.3 Å thick, with its lowest 50% of atoms held and Al and Ru outermost. In rev-vdW-DF2 its surface energy is 42% above that of the lowest face that was tried, (100), at chemical potentials midway between those of the film's equilibria with its two neighbouring solids. In rev-vdW-DF2's tests of this slab with Cl, CO and an adatom, a finer k-mesh than the energies' moved an energy of adsorption by up to 0.007 eV (0.4%), a wider cell (where the site was the same) by 0.01 eV (0.6%), and more held layers by 0.05 eV (2.7%), where the percentages are of those energies' mean size. The clean slab has no moment in rev-vdW-DF2, but r²SCAN+rVV10 has a magnetic state that is 1 meV an atom lower, which isn't used.", "method": "Plane-wave PAW DFT in our DFT code. rev-vdW-DF2 made the structures and vibrations, from starts that learned potentials proposed, and r²SCAN+rVV10, optB88-vdW and RPBE are single points on those structures. optB88-vdW is close kin to rev-vdW-DF2, so their agreement shows little, and RPBE has no dispersion, so it binds large fragments too weakly. A star marks what is adsorbed. Each fragment is alone in its cell on a clean face, where a film that grows is crowded and rough. Energies are electronic, with no zero-point energy unless they say so. The slab is Al32Ru32, with its lowest 32 atoms held, in a cell of 1.01 nm² by 22.5 Å, with a dipole correction. Its k-mesh is 2×2 shifted for structures and 3×3 for energies, which are extrapolated from a Gaussian smearing of 0.2 eV. Each energy had a search for lower electronic states. rev-vdW-DF2's also tested for a magnet, and the other methods have spin only where it found one. Wavenumbers are with the slab held still, so by the reduced mass the stretch of a bond to one of its atoms is too low, by up to about half where that atom is much the lighter. Reactants and products are each at their lowest found, and apart, from runs that aren't among those timed here. Free molecules and solids were relaxed in rev-vdW-DF2 too, in cells and meshes of their own, and each method has one cutoff for them and the slab. Atoms count as bonded within 1.22 times the sum of their covalent radii plus 0.1 Å, and hollows of different stacking aren't told apart.", "search": "The learned potential PET-MAD began 18 scans and 40 guesses with the bonds half made, and refined the lowest, which it also tried at 24 other places. Another learned potential climbed from 32 copies of the lowest tops. DFT tried 2 of the lowest paths, and a lower one may exist. Moves between sites and conformers are taken to be faster than the step. One calculator jumped between all these structures, which is the likely cause of any warning on its trajectory's energy.", "known_errors": ["Against 15 barriers of small molecules on Ru, Rh, Ir and NiAl, derived from measurements (three are those of functionals that match molecular beams, one of them RPBE), the mean absolute error was 0.41 eV (46% of the mean size) in rev-vdW-DF2, 0.50 (55%) in r²SCAN+rVV10, 0.35 (39%) in optB88-vdW and 0.16 (18%) in RPBE. On average rev-vdW-DF2 put the 7 from the gas 0.56 eV (77%) too low, the 5 splittings on the surface 0.29 eV (31%) too low and the 3 recombinations 0.28 eV (22%) too high. In rev-vdW-DF2, 29 differences between them of over 0.2 eV (0.87 on average) were 58% off, and 86% had the right sign. So rev-vdW-DF2 missed our pass mark (0.2 eV and 25%, with differences under 50% off and 85% right in sign). RPBE met it. Trends between faces are barely tested. No measured case had a halogen, a precursor or a large ligand, or was on Mo or a silicide.", "A random 162 steps were searched again on PET-MAD alone, about three times as hard and from another seed. In rev-vdW-DF2 its top was over 0.1 eV lower (about 14% of a typical barrier) in 24, and that much higher in 11. Only 10 of the lower ones were converged saddles that lead to the products, and those were at most 0.5 eV lower.", "As a test of the program alone, VASP made r²SCAN+rVV10 single points on the same structures for 1099 steps of smaller fragments without spin. Its barriers differed from our DFT code's by a mean 0.004 eV (0.6% of their mean size), and by at most 0.03."], "outcome": "The top is a saddle that was converged on DFT's forces, with a negative curvature along its mode. DFT relaxations from its two sides gave the structures before and after it. Those could stop at 0.05 eV/Å, so either may be a shelf and no true minimum.", "top_above_the_reactants_eV": {"rev-vdW-DF2": 0.69, "r²SCAN+rVV10": 0.77, "optB88-vdW": 0.66, "RPBE": 0.77, "range": "0.11 eV, 15% of their mean size (0.11 eV without RPBE)"}, "top_above_the_free_molecule_eV": {"rev-vdW-DF2": -1.04, "r²SCAN+rVV10": -1.23, "optB88-vdW": -0.97, "RPBE": -0.13, "range": "1.10 eV, 131% of their mean size (0.26 eV without RPBE)", "signs": "agree"}, "reaction_energy_eV": {"rev-vdW-DF2": -0.74, "r²SCAN+rVV10": -0.87, "optB88-vdW": -0.81, "RPBE": -0.67, "range": "0.20 eV, 26% of their mean size (0.13 eV without RPBE)", "signs": "agree"}, "rates": {"about": "By transition-state theory, at kT/h over the highest in free energy of the top and the two sides, with no tunnelling, diffusion or count of equivalent paths. Where two fragments meet, a constant is per site, and is to be multiplied by both coverages. The adsorbate's atoms vibrate harmonically on a rigid slab, with imaginary modes and those under 50 cm⁻¹ raised to that, which understates the entropy of what is loosely bound.", "°C": [200, 300, 400], "forward": {"rev-vdW-DF2_zero_point_change_to_the_top_eV": -0.08, "rev-vdW-DF2_prefactor_over_the_top_at_300_°C_per_s": "8.8e+12", "log10_rate_constant_per_s": {"rev-vdW-DF2": [6.4, 7.6, 8.5], "r²SCAN+rVV10": [5.6, 6.9, 7.9], "optB88-vdW": [6.7, 7.8, 8.7], "RPBE": [5.5, 6.9, 7.8], "range": [1.2, 0.9, 0.9], "range_without_RPBE": [1.1, 0.9, 0.8]}}, "backward": {"rev-vdW-DF2_zero_point_change_to_the_top_eV": -0.05, "rev-vdW-DF2_prefactor_over_the_top_at_300_°C_per_s": "6.0e+12", "log10_rate_constant_per_s": {"rev-vdW-DF2": [-2.0, 0.6, 2.4], "r²SCAN+rVV10": [-4.2, -1.2, 0.9], "optB88-vdW": [-2.3, 0.3, 2.2], "RPBE": [-2.1, 0.5, 2.4], "range": [2.2, 1.8, 1.5], "range_without_RPBE": [2.2, 1.8, 1.5]}}, "from_the_gas": {"about": "Of an ideal gas that is trapped at every collision, and then either leaves or takes this step, on 15 sites a nm².", "collisions_per_site_and_s_at_10_Pa": [15000.0, 13000.0, 12000.0], "log10_chance_per_collision": {"rev-vdW-DF2": [0.0, 0.0, 0.0], "r²SCAN+rVV10": [0.0, 0.0, 0.0], "optB88-vdW": [0.0, 0.0, 0.0], "RPBE": [-2.6, -2.8, -2.9], "range": [2.6, 2.8, 2.9], "range_without_RPBE": [0.0, 0.0, 0.0]}}}, "in_rev-vdW-DF2": {"apart": {"HCHO*": "C to 2 Ru; H to 1 Ru; O to 1 Al and 1 Ru", "CH2*": "C to 1 Al and 2 Ru", "O*": "O to 1 Al and 2 Ru"}, "along_the_path": {"before": {"eV_against_the_top_on_the_structures_mesh": -0.68, "parting_C1–O4_Å": 1.38, "bonded": "C to 2 Ru; H to 1 Ru; O to 1 Al and 1 Ru"}, "top": {"eV_against_the_top_on_the_structures_mesh": 0.0, "parting_C1–O4_Å": 1.82, "bonded": "C to 2 Ru; H to 1 Ru; O to 2 Al and 1 Ru"}, "after": {"eV_against_the_top_on_the_structures_mesh": -1.39, "parting_C1–O4_Å": 3.04, "bonded": "C to 1 Al and 2 Ru; O to 2 Al and 1 Ru"}}, "at_the_top": {"bonds_to_the_slab_Å": {"C1–Ru(s)": [2.02, 2.1], "H3–Ru(s)": [1.84], "O4–Al(s)": [1.86, 2.08], "O4–Ru(s)": [2.23]}, "own_bonds_Å": {"C1–H2": 1.1, "C1–H3": 1.21}, "bader_charge_e": -1.36, "bader_charges_e": {"C1": -0.23, "H2": 0.1, "H3": 0.02, "O4": -1.25}, "work_function_eV": {"clean": 4.91, "with_it": 4.72}, "d_band_centre_of_the_bonded_atoms_when_clean_eV": -0.83, "largest_move_of_a_slab_atom_Å": 0.25, "wavenumbers_cm-1": "497i 215 274 337 451 518 590 622 957 1408 1966 3015", "structure_Å": "C1 0.00 0.00 1.51; H2 -0.50 -0.13 2.48; H3 0.98 0.65 1.77; O4 0.68 -1.68 1.30; Ru(s) -0.95 -0.92 -0.01; Ru(s) 0.75 1.36 0.09; Al(s) 0.10 -3.33 0.17; Al(s) 1.87 -1.13 -0.02"}}, "notes": ["No barrier was sought between the gas and its adsorbed state."], "run_times": ["a search for a fragment's poses with the learned potential PET-MAD (68 atoms): 111 s on 16 vCPUs (AMD EPYC).", "a search for a step's saddles with the learned potential PET-MAD (68 atoms): 812 s on 16 vCPUs (Intel Xeon).", "rev-vdW-DF2 search for a saddle and its ends in our DFT code, with the learned potential PET-MAD choosing the steps (68 atoms): 496 s on 16 vCPUs (AMD EPYC).", "rev-vdW-DF2 relaxation of a slab in our DFT code (64 atoms): 22 s on 16 vCPUs (AMD EPYC).", "rev-vdW-DF2 single point on a slab in our DFT code, with a search for lower electronic states, 3 runs (64 to 68 atoms): 40 to 566 s each on 16 vCPUs (AMD EPYC, Intel Xeon).", "r²SCAN+rVV10 single point on a slab in our DFT code, with a search for lower electronic states, 2 runs (64 to 68 atoms): 60 to 92 s each on 16 vCPUs (AMD EPYC, Intel Xeon).", "optB88-vdW single point on a slab in our DFT code, with a search for lower electronic states, 2 runs (64 to 68 atoms): 61 to 151 s each on 16 vCPUs (Intel Xeon).", "RPBE single point on a slab in our DFT code, with a search for lower electronic states, 2 runs (64 to 68 atoms): 22 to 79 s each on 16 vCPUs (Intel Xeon).", "searches for saddles and their ends with a learned potential, and not DFT (68 atoms): 17 s on one shared H100.", "rev-vdW-DF2 force constants of an adsorbate by finite differences in our DFT code (68 atoms): 743 s on 16 vCPUs (Intel Xeon)."]}